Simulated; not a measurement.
{"compound": "Li(C12H25Si2)(tmeda)", "formula": "C18H41LiN2Si2", "g_per_mol": 348.6, "ligands_with_charges_guessed_from_their_bond_lengths": {"C12H25Si2": "C[Si](C)(C)C1=C[C-]([Si](C)(C)C)CCC1, bound by 3 C", "tmeda": "CN(C)CCN(C)C, bound by 2 N"}, "crystal": "The start is a measured structure (at 293 K, Hitchcock et al., 1999, doi:10.1039/a806870d; COD 7027104). Some of its sites were disordered, and only one of each was kept. As it's used here, it's in Pna2_1 and is made of molecules, with 4 C18H41LiN2Si2 in a primitive cell.", "method": "Plane-wave PAW DFT in VASP 6.6.1, at 520 eV, without spin–orbit coupling. rev-vdW-DF2 relaxed the crystal, with its cell and in its starting symmetry unless a mode at Γ proved clearly unstable, and the free molecule. r²SCAN-D4, r²SCAN+rVV10 and, in all but the dearest crystals, PBE0-D4 are single points on those structures. The compound is taken to stay this crystal and to evaporate whole: melting, other crystal forms, the loss of a ligand and decomposition weren't calculated, so a value doesn't show that it can be sublimed. Each molecule is in a cube that keeps it over 9 Å from its images, with a dipole correction. The crystal's k-mesh is 2×1×1 for its energies, in a primitive cell of 8.5×14.5×18.5 Å, and repeats over at least 10.5 Å for its relaxation. PBE0's exact exchange is cut off at 7 Å in both phases. No larger or smaller molecule was tried in the vapour. Its vibrations weren't calculated, so it has no vapour pressure, and the crystal's stability is untested.", "known_errors": ["In a check against measurements, rev-vdW-DF2 met our marks for enthalpies and temperatures, but missed our mark for changes between like compounds. They're mostly halides, carbonyls, cyclopentadienyls and β-diketonates, with no amide or alkoxide. Some vibrations, single points and gases' shapes were redone after its first scores.", "On 69 measured crystals the enthalpy's mean error was 13% in rev-vdW-DF2, 13% in r²SCAN-D4, 19% in r²SCAN+rVV10 and 11% in PBE0-D4, with biases of +8%, +3%, +17% and +3%. Part of that is the measurements', as two of one compound differ by 13% on average, in the 39 that have several. In rev-vdW-DF2 the change between 92 like pairs was off by 14 kJ/mol (81% of its mean size), with the right sign in 40 of the 53 changes of 10 kJ/mol or more.", "On 29, the kelvins at which a measured pressure is reached were off by 8%, 12%, 8% and 12%, in that order of methods, and the pressures by a mean 1.0, 1.6, 1.0 and 1.7 powers of ten. For the 16 metal-organics, hypothetical packings included, log10 of the calculated pressure over the measured one averaged +1.2, +1.9, +0.1 and +2.4, and 9 M(acac)3's entropies of sublimation were 12 to 20% too high, which r²SCAN+rVV10's high enthalpies offset.", "Hypothetical packings were off by 24% in 25 enthalpies and 15% in 6 temperatures, in rev-vdW-DF2. The worst temperature, ZrBr4's, was off by -44%.", "A second DFT program, our DFT code, repeated 44 early crystals' static energies on the same structures. It differed by a mean 1.5% in r²SCAN+rVV10, but was always lower in rev-vdW-DF2: by 4 to 7% for compounds with carbon, and by up to 18% for halides.", "In small crystals, 680 eV (six tested) or finer grids (five) moved the static energies by 0.6% at most. Another 3 Å on the least vacuum and the mesh's least repeat (eleven) moved them by up to 0.3%, or 2% in SbI3. A larger cell for the vibrations moved six crystals' entropies by up to 1.6%, and their lowest optical modes by up to 7%, but in 39 whose first cell had forces of over 0.04 eV/Å it moved the entropy by up to 6%, and in 17 of those a low mode by 10 to 58%. ", "For a random 30 early molecules of over 35 atoms, a longer search of the gas's shapes, from another seed, gained at most 0.6 kJ/mol (0.3% of the static energy). "], "spin": {"net_unpaired_electrons": "0", "about": "No other spin of the crystal's own molecule was calculated."}, "sublimation": [{"change": "Li(C12H25Si2)(tmeda), crystal → Li(C12H25Si2)(tmeda), gas", "static_energy_kJ_per_mol": {"rev-vdW-DF2": 129.1, "r²SCAN-D4": 111.8, "r²SCAN+rVV10": 128.0, "PBE0-D4": 107.9, "range": "21.2 kJ/mol, 18% of their mean size"}, "enthalpy_at_298_K_kJ_per_mol_guessed_as_2RT_less": {"rev-vdW-DF2": 124.2, "r²SCAN-D4": 106.8, "r²SCAN+rVV10": 123.0, "PBE0-D4": 102.9, "range": "21.3 kJ/mol, 19% of their mean size"}}], "parts_of_the_first_static_energy_kJ_per_mol": {"parting_the_rigid_molecules_in_rev-vdW-DF2": 142.4, "their_relaxing_in_the_gas_in_rev-vdW-DF2": -13.3, "the_D4_term_of_r²SCAN-D4": 77.4, "the_D4_term_of_PBE0-D4": 120.6}, "in_rev-vdW-DF2": {"mean_bonds_Å": {"measured": {"Li–C": 2.322, "Li–N": 2.13}, "relaxed_crystal": {"Li–C": 2.3, "Li–N": 2.138}, "gas": {"Li–C": 2.221, "Li–N": 2.142}}, "crystal": {"density_g_per_cm3": 1.013, "short_contacts_between_molecules_Å": {"C···H": 2.55, "H···H": 2.11, "Si···H": 3.42}, "space_group": "Pna2_1", "hall_symbol": "P 2c -2n", "cell_Å_and_degrees": [18.534, 8.523, 14.477, 90.0, 90.0, 90.0], "fractional_sites": "Si 0.7448 0.0246 0.5233; Si 0.0286 0.0502 0.6700; N 0.8509 0.5302 0.6657; N 0.9214 0.4343 0.4917; C 0.8263 0.0469 0.7917; C 0.7748 0.1050 0.7160; C 0.9015 0.1196 0.7801; C 0.9042 0.5630 0.7387; C 0.7779 0.5529 0.7029; C 0.8693 0.4294 0.4148; C 0.9924 0.3854 0.4575; C 0.8615 0.6385 0.5869; C 0.9271 0.5947 0.5297; C 0.6929 0.1983 0.4750; C 0.6722 0.8802 0.5602; C 0.7974 0.9316 0.4250; C 0.0833 0.2273 0.7073; C 0.0609 0.8861 0.7487; C 0.0526 0.9887 0.5483; C 0.8810 0.0586 0.6130; C 0.8056 0.0774 0.6191; C 0.9316 0.0900 0.6831; Li 0.8773 0.3085 0.6072; H 0.8044 0.0734 0.8610; H 0.8311 0.9178 0.7869; H 0.7627 0.2305 0.7293; H 0.7220 0.0453 0.7236; H 0.9382 0.0714 0.8334; H 0.8977 0.2466 0.7971; H 0.8924 0.4890 0.7990; H 0.9027 0.6880 0.7603; H 0.9592 0.5348 0.7150; H 0.7701 0.4775 0.7634; H 0.7377 0.5206 0.6501; H 0.7684 0.6766 0.7240; H 0.8648 0.3084 0.3890; H 0.8865 0.5063 0.3569; H 0.8156 0.4678 0.4379; H 0.9885 0.2688 0.4255; H 0.0131 0.4689 0.4047; H 0.0313 0.3804 0.5147; H 0.8661 0.7616 0.6113; H 0.8124 0.6328 0.5439; H 0.9346 0.6818 0.4732; H 0.9763 0.5999 0.5724; H 0.6517 0.1625 0.4242; H 0.7290 0.2825 0.4404; H 0.6649 0.2616 0.5309; H 0.6356 0.8539 0.5019; H 0.6389 0.9268 0.6172; H 0.6951 0.7680 0.5840; H 0.7619 0.8553 0.3833; H 0.8419 0.8577 0.4503; H 0.8213 0.0195 0.3783; H 0.1419 0.2054 0.7079; H 0.0676 0.2594 0.7786; H 0.0731 0.3306 0.6632; H 0.1195 0.8668 0.7411; H 0.0335 0.7743 0.7331; H 0.0505 0.9151 0.8218; H 0.1112 0.9688 0.5417; H 0.0258 0.8772 0.5304; H 0.0374 0.0760 0.4958; H 0.9030 0.0250 0.5450"}, "gas": {"Li(C12H25Si2)(tmeda)": {"search": "The learned potential OrbMol-v2 relaxed 24 shaken starts, with any groups turned, and no other isomer tried. DFT relaxed the shape that it has in the crystal's start, and the potential's lowest. They ended within 0.3 kJ/mol.", "ligand_atoms_at_bonding_distance": "Li has 3 C and 2 N", "dipole_D": 7.29, "structure_Å": "Si 2.576 -1.061 1.709; Si -1.559 2.641 0.618; N -1.557 -1.636 -1.975; N 0.867 -0.030 -2.441; C -1.455 -1.098 2.427; C -0.231 -1.787 1.810; C -2.075 -0.118 1.422; C -2.782 -0.856 -2.214; C -1.918 -2.977 -1.496; C 2.088 -0.847 -2.437; C 1.225 1.389 -2.557; C -0.758 -1.736 -3.212; C -0.037 -0.432 -3.532; C 3.198 -2.665 0.911; C 2.863 -1.271 3.572; C 3.670 0.379 1.148; C -2.665 2.821 -0.918; C -2.576 3.330 2.061; C -0.065 3.777 0.382; C 0.311 0.536 1.058; C 0.800 -0.757 1.329; C -1.044 0.898 0.912; Li -0.242 -0.484 -0.695; H -2.202 -1.842 2.755; H -1.131 -0.535 3.321; H -0.581 -2.462 0.998; H 0.223 -2.471 2.551; H -2.929 0.404 1.892; H -2.535 -0.717 0.606; H -2.539 0.170 -2.517; H -3.367 -0.798 -1.286; H -3.410 -1.325 -3.001; H -2.497 -2.892 -0.566; H -1.007 -3.557 -1.286; H -2.527 -3.530 -2.241; H 2.730 -0.537 -1.603; H 2.652 -0.738 -3.389; H 1.847 -1.909 -2.293; H 1.865 1.673 -1.709; H 1.772 1.602 -3.500; H 0.316 2.006 -2.525; H -1.395 -2.028 -4.075; H -0.024 -2.545 -3.072; H 0.513 -0.542 -4.493; H -0.769 0.378 -3.678; H 4.220 -2.914 1.244; H 3.208 -2.605 -0.189; H 2.547 -3.511 1.190; H 3.915 -1.509 3.799; H 2.244 -2.085 3.985; H 2.598 -0.347 4.112; H 3.414 1.304 1.690; H 3.587 0.595 0.071; H 4.729 0.156 1.358; H -2.118 2.565 -1.841; H -3.043 3.852 -1.030; H -3.542 2.154 -0.855; H -2.887 4.370 1.871; H -1.989 3.315 2.994; H -3.491 2.740 2.236; H 0.572 3.790 1.281; H 0.566 3.480 -0.470; H -0.402 4.810 0.198; H 1.059 1.315 0.846"}}}, "run_times": ["r²SCAN single point on a molecule, to choose its spin, in VASP (64 atoms): 86 s on 16 vCPUs (AMD EPYC).", "rev-vdW-DF2 relaxation of a crystal and its cell in VASP (256 atoms): 2,302 s on 32 vCPUs (Intel Xeon).", "single points on a crystal, up to r²SCAN+rVV10, in VASP (256 atoms): 731 s on 32 vCPUs (AMD EPYC).", "single points on a crystal, up to PBE0, in VASP (256 atoms): 1,543 s on 32 vCPUs (AMD EPYC).", "rev-vdW-DF2 single point on a molecule in its crystal's shape, in VASP (64 atoms): 195 s on 16 vCPUs (AMD EPYC).", "a search of a molecule's shapes, with the learned potential OrbMol-v2 (64 atoms): 163 s on 8 vCPUs (AMD EPYC).", "rev-vdW-DF2 relaxation of a molecule in VASP, 2 runs (64 atoms): 671 to 1,272 s each on 16 vCPUs (AMD EPYC).", "single points on a molecule, up to r²SCAN+rVV10, in VASP (64 atoms): 693 s on 16 vCPUs (AMD EPYC).", "single points on a molecule, up to PBE0, in VASP (64 atoms): 291 s on 16 vCPUs (AMD EPYC)."]}